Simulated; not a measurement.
{"formula": "Hf2VAuN", "space_group": "P4/mmm", "property": "plasma frequency and Fermi velocity", "method": {"name": "r²SCAN", "program": "The DFT code and BoltzTraP2 26.3.1", "known_error": "In our tests on 28 metals, its plasma frequencies missed the measured ones by 13% in the median and were mostly too high, most of all in the magnets Fe and FeSn, at 1.7 and 2.6 times the measured."}, "notes": ["BoltzTraP2 interpolated the bands from 135 irreducible k-points. The sums over the Fermi surface are at 300 K, without spin–orbit coupling. The plasma frequency is Drude's, unscreened. All electrons are taken to have one mean free path λ, which isn't calculated. Correlations that make electrons heavier are left out.", "These are the figures of the magnetic order that is given, and can change much with that order.", "The remaining notes are on the crystal's structure and ground state.", "r²SCAN can give a metal moments that are too large, or that the real one lacks, and can choose the wrong order."], "values": {"plasma_frequency_eV": 3.29, "rms_fermi_velocity_1e5_m_per_s": 4.54, "resistivity_times_mean_free_path_1e-16_ohm_m2": 22.1, "lowest_plasma_frequency_eV": 3.27, "highest_plasma_frequency_eV": 3.34, "resistivity_times_mean_free_path_along_best_axis_1e-16_ohm_m2": 19.4, "resistivity_times_mean_free_path_along_worst_axis_1e-16_ohm_m2": 23.7}, "structure": {"cell": {"a": 4.385, "c": 4.05}, "sites": [["Hf", "2e", 0, 0.5, 0.5], ["V", "1a", 0, 0, 0], ["Au", "1c", 0.5, 0.5, 0], ["N", "1b", 0, 0, 0.5]], "relaxed_in": "r²SCAN", "starting_structure": "a calculated one from the Alexandria database"}, "ground_state": {"method": "r²SCAN", "program": "dft", "energy_above_hull_meV_per_atom": 32, "magnetic_order": "antiferromagnetic"}, "notes_on_the_results": {"notes": ["The plasma frequency is 3.27 eV in the ab plane and 3.34 along c, with a root mean square of 3.29. On their own k-mesh, these sums have 0.31 states per eV and atom at the Fermi level.", "The resistivity times λ is 23.7 × 10⁻¹⁶ Ω m² in the ab plane and 19.4 along c, with a harmonic mean of 22.1."]}, "run_times": {"this_property": ["r²SCAN single point with band energies, 3 runs (10 atoms, 576 k-points, spin-polarised): from 14 s (bands at 60 k-points) to 31 s (bands at 320 k-points) on 16 vCPUs (AMD EPYC), summing to 61 s.", "BoltzTraP2, band interpolation and Boltzmann transport, 2 runs (10 atoms): 5 s (8 bands, 60 irreducible k-points) and 6 s (10 bands, 135 irreducible k-points) on 4 vCPUs (Intel Xeon).", "Together these used 17 vCPU-minutes."]}}